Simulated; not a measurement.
{"formula": "ScAlO3", "space_group": "Pnma", "property": "the elastic constants, and the bulk, shear and Young's moduli", "method": {"name": "small strains, starting from the crystal as relaxed in r²SCAN+D4", "program": "our DFT code", "run_in": "r²SCAN+D4", "as_run": ["Our DFT code strained the relaxed crystal, in r²SCAN+D4."], "in_general": "The cell is strained slightly along each independent direction, its atoms are relaxed, and the elastic constants are read from the stresses, in the ground state's own method and magnetic order. The moduli are Hill's means for a dense polycrystal at 0 K. They say how a perfect crystal gives at first, and nothing of when it yields or breaks. Our DFT code, VASP or ABINIT gives the forces and stresses, and our own scripts fit the constants to them. Outside our DFT code they also relax the atoms, and they correct VASP's stress for its cutoff."}, "notes": ["Our DFT code strained the relaxed crystal, in r²SCAN+D4."], "values": {"bulk_modulus_in_GPa": 233, "shear_modulus_in_GPa": 135, "Young's_modulus_in_GPa": 338}, "structure": {"cell": {"a": 5.212, "b": 7.188, "c": 4.916}, "sites": [["Sc", "4c", 0.0698, 0.25, 0.4784], ["Al", "4a", 0, 0, 0], ["O", "4c", 0.4557, 0.25, 0.6206], ["O", "8d", 0.1945, 0.5615, 0.6911]], "relaxed_in": "r²SCAN+D4", "starting_structure": "a measured one from the Crystallography Open Database"}, "notes_on_the_results": {"notes": ["Elastic constants in GPa (atoms relaxed under strains of about 1%, x along a and y in the plane of a and b): C₁₁ = 467, C₁₂ = 161, C₁₃ = 143, C₂₂ = 334, C₂₃ = 142, C₃₃ = 419, C₄₄ = 130, C₅₅ = 124, C₆₆ = 171.", "A polycrystal, by Hill's mean: bulk modulus 233 GPa, shear modulus 135 GPa, Young's modulus 338 GPa, Poisson's ratio 0.26.", "A scan of these strained cells with the program dftd4 found no sharp step in D4."]}, "run_times": {"this_calculation": ["Our DFT code, r²SCAN+D4 relaxation in a fixed cell for the elastic constants, 7 runs (20 atoms, 96 k-points): from 12 s (4 steps) to 28 s (5 steps) on 16 vCPUs, summing to 2.0 min.", "dftd4, D4 dispersion coefficients under strain (20 atoms): 2 s on 4 vCPUs (Intel Xeon).", "Together these used 32 vCPU-minutes."]}}